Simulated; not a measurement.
{"formula": "Sc8As3P3S", "space_group": "R-3m", "property": "optical response and colour of a metal", "method": {"name": "r²SCAN", "program": "dft", "known_error": "In our tests on 21 metals, its reflectance near 633 nm missed the measured one by 4 percentage points in the median, but by 19 to 28 in copper, TiN and AuAl₂, and in an earlier test by 38 in VN."}, "notes": ["The spectrum is that of independent particles, without local fields or spin–orbit coupling. The free electrons' damping isn't calculated, but taken as 0.1 eV. The transitions between bands are smeared by 0.1 eV, and their lifetimes, which would smooth peaks and dips, are left out.", "A reflectance is a flat surface's at normal incidence, and the colour is that of its mirror reflection in daylight. They and ε are means over polarisations. The film is free-standing and has that mean ε, and the sunlight is AM1.5G. The sphere is far smaller than the wavelength, and a value for a range is a mean over photon energy. The dip is the lowest clear local minimum from 390 to 750 nm, and its place is only rough.", "The lowest plasmon is taken as the first energy at which ε₁ rises through zero with an ε₂ under 2, or under 5 if that zero is sharp. The strongest peak of energy loss can lie far higher. Over 8 eV ε₁ often grazes zero, so the plasmon can be many eV wide, and another zero could have counted. Its energy hasn't been tested against measurement."], "structure": {"cell": {"a": 7.528, "c": 18.535}, "sites": [["Sc", "6c", 0, 0, 0.2527], ["Sc", "18h", 0.1664, 0.8336, 0.5862], ["As", "9d", 0.5, 0, 0.5], ["P", "9e", 0.5, 0, 0], ["S", "3a", 0, 0, 0]], "relaxed_in": "r²SCAN", "starting_structure": "a calculated one from the Alexandria database"}, "values": {"unscreened_plasma_energy_of_free_electrons_eV": 2.36, "least_unscreened_plasma_energy_over_polarisations_eV": 2.22, "polarisation_of_plasmon_and_onset": "none, as they are those of the mean ε", "lowest_plasmon_eV": 17.57, "interband_onset_eV": null, "reflectance_percent": {"450 nm": 37, "550 nm": 38, "633 nm": 38, "650 nm": 37}, "permittivity_at_633_nm": {"ε1": 6.9, "ε2": 11}, "dip_in_reflectance": {"wavelength_nm": 420, "reflectance_percent": 36}, "interband_ε2": {"0.5 eV": 44, "0.75 eV": 20, "1 eV": 11, "1.25 eV": 14, "1.5 eV": 14, "2 eV": 11, "3 eV": 10, "5 eV": 8.2}, "colour_CIELAB": {"L*": 68, "a*": 0, "b*": 1, "C*": 1}, "sunlight_absorbed_by_an_opaque_piece_percent": 58, "daylight_through_a_10_nm_film_percent": 37, "width_of_hyperbolic_range_eV": 0.0, "absorption_of_a_small_sphere_in_water_um2_per_um3": {"400 to 700 nm": 14, "700 to 1350 nm": 7.4}, "mean_interband_ε2_from_800_to_2500_nm": 19}, "ground_state": {"method": "r²SCAN", "program": "dft", "energy_above_hull_meV_per_atom": 50, "magnetic_order": "none"}, "notes_on_the_results": {"notes": ["The free electrons' plasma energy is 2.36 eV (2.4 across c and 2.2 along c). The mean ε₁ first rises through zero at 0.32 eV, but with an ε₂ of 48 that is too damped to count as a plasmon. The lowest zero that is sharp, or has little loss, is the plasmon at 17.57 eV.", "Up to 8 eV, the mean ε₂ of the transitions between bands has local peaks of 44 at 0.5 eV and 6.1 at 7.3 eV. It is already over 1 at 0.3 eV, the lowest energy that is looked at, so no onset is given. A clear window, in which it stays under 1 just above the plasmon, is looked for only where the plasmon lies under 5 eV.", "At 633 nm, depending on the polarisation, it reflects 37% across c and 39% along c, a contrast of 3 points by the unrounded values.", "Between 0.5 and 5 eV, a small sphere of it in water absorbs with its most prominent peak at 0.90 eV, where its cross-section for each volume is 7.4 μm² per μm³ and ε is −0.14 + 12i for the polarisation that absorbs most. By 5 eV that cross-section has risen further, to 56. The sphere's plasmon needs ε₁ near −3.5 and a small ε₂.", "From 5.95 eV to 6.29 eV, ε₁ is negative for one polarisation and positive for another, and that is the widest of several such stretches. But to count as hyperbolic it has to be larger in size than ε₂ in both, and no such range is 0.05 eV wide. Within that stretch it comes nearest at 5.98 eV, where ε is 0.17 + 5.8i across c and −0.21 + 6.1i along c."]}, "run_times": {"this_property": ["r²SCAN single point with independent-particle optics (15 atoms, 6×6×6 k-mesh, 206 bands, k·p interpolation between the k-points): 2.2 min on 4 vCPUs (AMD EPYC)."]}}